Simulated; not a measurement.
{"fragment": "chain-C6", "formula": "C6", "abbreviations": {"chain-C6": "a chain of bare carbon atoms, C6"}, "face": "NiSi₂(111)", "about": "Part of a survey of atoms and small clusters of C, B, Si and P, some with N or O, which a precursor or co-reactant might leave in the thermal atomic layer deposition of NiSi2 on itself. The slab was cut from the crystal at rev-vdW-DF2's lattice (a = 5.437 Å), and is 10.9 Å thick, with its lowest 50% of atoms held and Si outermost. In rev-vdW-DF2 it had the lowest surface energy of 18 endings of 9 low-index faces that aren't polar, each in its smallest cell, at chemical potentials midway between those of the film's equilibria with its two neighbouring solids. In rev-vdW-DF2's tests of this slab with Cl, CO and an adatom, a finer k-mesh than the energies' moved an energy of adsorption by up to 0.02 eV (2.5%), a wider cell (where the site was the same) by 0.009 eV (1.1%), and more held layers by 0.01 eV (1.2%), where the percentages are of those energies' mean size.", "method": "Plane-wave PAW DFT. rev-vdW-DF2 made the structures and vibrations, from starts that learned potentials proposed, and r²SCAN+rVV10, optB88-vdW and RPBE are single points on those structures. optB88-vdW is close kin to rev-vdW-DF2, so their agreement shows little, and RPBE has no dispersion, so it binds large fragments too weakly. A star marks what is adsorbed. Each fragment is alone in its cell on a clean face, where a film that grows is crowded and rough. Energies are electronic, with no zero-point energy unless they say so. The slab is Ni36Si72, with its lowest 54 atoms held, in a cell of 1.15 nm² by 27.5 Å, with a dipole correction. Its k-mesh is 2×2 shifted for structures and 3×3 shifted for energies, which are extrapolated from a Gaussian smearing of 0.2 eV. Each energy had a search for lower electronic states. rev-vdW-DF2's also tested for a magnet, and the other methods have spin only where it found one. Free molecules and solids were relaxed in rev-vdW-DF2 too, in cells and meshes of their own, and each method has one cutoff for them and the slab. Atoms count as bonded within 1.22 times the sum of their covalent radii plus 0.1 Å, and hollows of different stacking aren't told apart. Wavenumbers are with the slab held still, so by the reduced mass the stretch of a bond to one of its atoms is too low, by up to about half where that atom is much the lighter.", "search": "The learned potential PET-MAD relaxed 112 starts, which were made by docking it at random sites. It then tried 96 changes to the lowest. Another learned potential relaxed 144 more starts. DFT relaxed 2 of the proposed structures.", "known_errors": ["Against 9 binding energies of H, O and small molecules on Ru, Rh and Ir, derived from measurements, the mean absolute error was 0.33 eV (29% of the mean size) in rev-vdW-DF2, 0.49 (43%) in r²SCAN+rVV10, 0.33 (29%) in optB88-vdW and 0.29 (25%) in RPBE. In rev-vdW-DF2, all of them were too strong. RPBE's error is mostly that of NH₃ and two alkanes, which it binds too weakly or not at all. In rev-vdW-DF2, 7 differences between them of over 0.2 eV (0.61 on average) were 25% off, and 100% had the right sign. So rev-vdW-DF2 missed our pass mark (0.2 eV and 25%, with differences under 50% off and 85% right in sign). Trends between faces are barely tested. No measured case had a halogen, a precursor or a large ligand, or was on Mo or a compound.", "No measured case had B, Si, P, a bare cluster or a C–C scission, and the error in an energy of formation grows with each atom.", "A random 75 early fragments were searched again, about three times as hard and from another seed. In rev-vdW-DF2 that found a state over 0.1 eV lower (3% of a mean formation energy) in 6 of them, by at most 0.8 eV. The larger ones among them had had about 50 to 65 starts on PET-MAD, where later ones have 112."], "first_starts_that_became_something_else_on_PET-MAD": {"ring-C6*": 2, "[C][C][C]1[C]2[C][C]12*": 1, "cyclo[C(CC)CCC]*": 1}, "formation_energy_eV": {"reaction": "6 CH4(g) → chain-C6* + 12 H2(g)", "rev-vdW-DF2": 12.06, "r²SCAN+rVV10": 13.56, "optB88-vdW": 11.76, "RPBE": 13.84, "range": "2.08 eV, 16% of their mean size (1.80 eV without RPBE)", "signs": "agree"}, "formation_energy_per_atom_eV": {"rev-vdW-DF2": 2.01, "r²SCAN+rVV10": 2.26, "optB88-vdW": 1.96, "RPBE": 2.31}, "in_rev-vdW-DF2": {"bonded": "C to 1 Ni and 2 Si (×2); C to 1 Ni and 1 Si; C to 1 Si (×3)", "bonds_to_the_slab_Å": {"C1–Si(s)": [1.83, 1.86], "C1–Ni(s)": [2.14], "C2–Si(s)": [1.96], "C2–Ni(s)": [2.01], "C3–Si(s)": [1.86], "C4–Si(s)": [1.85], "C5–Si(s)": [1.93], "C6–Si(s)": [1.9, 1.93], "C6–Ni(s)": [2.06]}, "own_bonds_Å": {"C1–C2": 1.45, "C2–C3": 1.46, "C3–C4": 1.45, "C4–C5": 1.42, "C5–C6": 1.46}, "bader_charge_e": -5.75, "bader_charges_e": {"C1": -1.5, "C2": -0.68, "C3": -0.76, "C4": -0.73, "C5": -0.64, "C6": -1.44}, "work_function_eV": {"clean": 4.74, "with_it": 4.86}, "d_band_centre_of_the_bonded_atoms_when_clean_eV": -2.67, "largest_move_of_a_slab_atom_Å": 1.27, "poses_and_their_eV_above_it_on_the_structures_mesh": [["C to 1 Ni and 2 Si (×2); C to 1 Ni and 1 Si; C to 1 Si (×3)", 0.0], ["C to 1 Si (×2)", 0.35]], "structure_Å": "C1 0.00 0.00 0.92; C2 0.35 -1.38 1.22; C3 1.78 -1.55 1.42; C4 2.58 -0.35 1.60; C5 3.97 -0.41 1.29; C6 4.55 -1.72 1.00; Si(s) -1.28 0.15 -0.39; Ni(s) 0.80 -1.11 -0.72; Si(s) 1.55 1.02 0.90; Si(s) -1.10 -2.33 0.30; Si(s) 2.99 -2.78 0.73; Si(s) 4.45 1.02 0.09; Ni(s) 4.47 -1.16 -0.98; Si(s) 6.24 -2.20 0.23"}, "notes_on_the_results": {"doubts": ["It moves an atom of the slab by 1.27 Å, so it doesn't simply lie on the face as that was cut."]}, "run_times": ["a search for a fragment's poses with the learned potential PET-MAD (114 atoms): 655 s on 16 vCPUs (AMD EPYC).", "relaxations with a learned potential, and not DFT (114 atoms): 20 s on one shared H100.", "rev-vdW-DF2 relaxation of a slab, 3 runs (108 to 114 atoms): 33 to 268 s each on 16 vCPUs (AMD EPYC, Intel Xeon).", "rev-vdW-DF2 single point on a slab, with a search for lower electronic states, 3 runs (108 to 114 atoms): 26 to 731 s each on 16 vCPUs (AMD EPYC).", "r²SCAN+rVV10 single point on a slab, with a search for lower electronic states, 2 runs (108 to 114 atoms): 128 to 225 s each on 16 vCPUs (AMD EPYC).", "optB88-vdW single point on a slab, with a search for lower electronic states, 2 runs (108 to 114 atoms): 47 to 226 s each on 16 vCPUs (AMD EPYC, Intel Xeon).", "RPBE single point on a slab, with a search for lower electronic states, 2 runs (108 to 114 atoms): 45 to 66 s each on 16 vCPUs (AMD EPYC, Intel Xeon).", "rev-vdW-DF2 force constants of an adsorbate by finite differences in the DFT code (114 atoms): 1,013 s on 16 vCPUs (Intel Xeon)."]}